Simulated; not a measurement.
{"material": "amorphous Si₉₁Zr₉ oxynitride with 39% N", "nominal_atomic_percent": {"N": 24.41, "O": 38.18, "Si": 34.04, "Zr": 3.37}, "how_its_cells_were_made": "The learned potential PET-MAD-S 1.6 cooled 6 melts of about 98 atoms (starting temperature 3800 to 4300 K) at 85 to 95 K/ps, with its pressure corrected to DFT's, to 45% of their starting temperature, and then to 300 K in a few ps. VASP, in r²SCAN+rVV10 without spin, then relaxed each glass's atoms and volume at 0 K. Springs kept the hot anions from pairing. So fast a quench leaves more disorder than a real glass has, and the composition may really crystallise or unmix.", "cell": "Number 5 of 6. One cell's values scatter about the glass's.", "atoms_in_the_cell": {"N": 24, "O": 38, "Si": 34, "Zr": 3}, "structure": {"method": "A learned potential's quench, last relaxed in r²SCAN+rVV10 by our DFT code.", "cubic_cell_side_angstrom": 10.628, "positions_angstrom": {"N": [[8.37, 10.39, 8.41], [5.72, 1.23, 3.76], [8.13, 1.61, 2.74], [0.97, 2.11, 8.94], [8.36, 4.64, 6.08], [10.0, 3.87, 2.14], [1.76, 1.12, 6.45], [4.93, 8.13, 6.52], [3.21, 2.02, 4.66], [4.57, 0.32, 6.29], [5.14, 3.98, 9.32], [9.58, 8.69, 10.47], [6.01, 3.17, 1.33], [2.31, 4.5, 8.99], [6.49, 9.42, 4.65], [9.67, 1.71, 6.92], [4.41, 4.41, 3.34], [7.8, 7.45, 6.4], [0.52, 10.18, 8.43], [8.46, 5.7, 0.64], [3.07, 10.02, 2.95], [2.9, 7.98, 1.3], [2.17, 10.52, 10.55], [6.31, 6.24, 4.73]], "O": [[0.16, 1.33, 3.19], [5.41, 10.44, 1.76], [6.98, 3.74, 3.9], [6.94, 8.02, 0.99], [3.21, 9.55, 8.15], [6.18, 6.38, 9.91], [9.71, 3.09, 4.65], [8.8, 9.19, 2.1], [10.29, 6.95, 2.03], [7.76, 3.6, 9.8], [6.1, 5.8, 1.91], [10.3, 4.34, 9.69], [1.88, 3.77, 3.02], [8.55, 5.81, 8.56], [9.15, 9.79, 5.92], [7.37, 10.35, 0.17], [1.68, 7.94, 9.57], [6.23, 5.56, 7.42], [3.79, 2.8, 7.33], [5.77, 9.83, 8.56], [0.19, 4.02, 7.12], [1.94, 7.43, 3.89], [4.02, 6.4, 8.39], [9.8, 8.07, 7.87], [8.61, 5.75, 3.47], [1.25, 5.25, 0.93], [1.35, 2.45, 0.87], [4.41, 7.27, 3.55], [10.39, 7.42, 5.44], [3.88, 5.7, 5.7], [2.2, 7.41, 6.59], [7.19, 0.98, 6.15], [3.45, 2.1, 9.88], [3.93, 5.16, 0.73], [6.3, 1.57, 9.5], [0.73, 9.45, 1.91], [1.24, 9.48, 5.19], [3.66, 1.99, 2.19]], "Si": [[3.59, 3.37, 8.85], [1.31, 7.9, 5.31], [6.7, 2.53, 2.87], [0.81, 3.8, 8.64], [9.6, 3.37, 6.23], [10.22, 8.44, 1.48], [3.35, 1.64, 6.3], [7.6, 5.09, 4.55], [1.95, 1.61, 10.27], [6.37, 7.85, 5.49], [3.73, 6.9, 6.8], [9.3, 8.21, 6.34], [1.01, 3.82, 1.65], [9.61, 2.45, 3.15], [8.57, 0.43, 6.8], [7.8, 5.86, 7.14], [9.41, 5.51, 2.09], [2.28, 9.57, 1.33], [6.93, 6.43, 0.71], [5.03, 4.59, 1.74], [5.95, 0.35, 5.28], [4.36, 0.6, 2.72], [6.29, 3.03, 10.2], [9.74, 9.35, 8.86], [4.71, 5.82, 4.3], [6.91, 0.11, 9.25], [3.14, 8.04, 2.96], [8.8, 4.84, 9.82], [5.4, 5.56, 8.78], [3.29, 3.1, 3.4], [8.11, 9.01, 0.55], [0.57, 1.11, 7.63], [1.93, 9.47, 9.13], [4.63, 9.62, 7.4]], "Zr": [[2.5, 6.24, 10.43], [7.11, 10.32, 2.8], [1.56, 0.59, 4.38]]}}, "density": {"method": "The volume that VASP's r²SCAN+rVV10 gave after the learned potential's quench.", "known_error": "It was 4% from the measured density (root mean square) in 45 oxide glasses and dense films.", "g_per_cm3": 3.01}, "thermal_conductivity": {"method": "Calculated by the harmonic theory of Allen and Feldman, in r²SCAN+rVV10 without spin, by our plane-wave PAW DFT code. That relaxed the cell's atoms again at its volume, to 0.003 eV/Å, and found its force constants by perturbation theory, at 500 eV and Γ. They were interpolated to 4×4×4 wavevectors, with the long-ranged forces of the Born charges. A mode's diffusivity sums its couplings to the others by the heat flux, and we gave that sum's delta function a Gaussian's standard deviation of 1.6 meV, which is four spacings of the lower half of the modes. The modes have Bose–Einstein statistics, and the structure is frozen at every temperature. Anharmonicity, the long free paths of sound waves, any electrons' heat and a film's interfaces are left out.", "known_error": "It usually reads low, and it failed its check on films. For about 55 bulk oxide glasses at room temperature, it gave a median 0.8 of the measured value, and 0.65 to 1.1 for eight in ten. About a quarter of those were measured as diffusivities, which we multiplied by our own heat capacities. For 19 oxide and nitride films the median was 0.8 too, but that range was 0.5 to 1.6, and it predicted the changes between one laboratory's films no better than assuming none. In–Zn and In–Ga–Zn oxides read 0.45 to 0.75, and no oxide of Hf or Zr could be checked. Other temperatures are nearly unchecked, and the cold values can be much lower still, as Si₃N₄'s was at 100 K.", "at_300_k_w_per_m_k": 1.08, "along_x_y_and_z_at_300_k_w_per_m_k": [1.21, 0.999, 1.03], "by_temperature_w_per_m_k": {"100 K": 0.448, "150 K": 0.68, "200 K": 0.853, "250 K": 0.982, "300 K": 1.08, "400 K": 1.22, "500 K": 1.3, "600 K": 1.36}}, "dielectric_response": {"method": "Perturbation theory in r²SCAN+rVV10 by our DFT code, on a shifted 2×2×2 mesh, with the ions' part from the harmonic modes at Γ. One soft mode can dominate that part in a cell.", "known_error": "These weren't themselves checked against measurements. In 356 oxide cells both constants were a median 2% above those of a method in VASP, whose static constant erred by about 25% against measured oxides. That one was 1.6 to 1.8 times too high for five of nine films with much La or Zr, and only 0.4 to 0.6 of the four highest measured constants, those of Nb₂O₅, SrTa₂O₆, LaLuO₃ and a bismuth borate.", "electronic_dielectric_constant": 3.2, "static_dielectric_constant": 6.9, "mean_born_charges_e": {"N": -2.29, "O": -1.89, "Si": 3.33, "Zr": 4.48}}, "run_times": ["r²SCAN+rVV10 relaxation, perturbation theory with a field and Allen–Feldman sums in our DFT code (99 atoms): 401 s on 16 vCPUs (AMD EPYC)."]}